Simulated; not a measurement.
{"formula": "LaPdAg", "space_group": "Pmma", "property": "optical response and colour of a metal", "method": {"name": "r²SCAN", "program": "dft", "known_error": "In our tests on 21 metals, its reflectance near 633 nm missed the measured one by 4 percentage points in the median, but by 19 to 28 in copper, TiN and AuAl₂, and in an earlier test by 38 in VN."}, "notes": ["The spectrum is that of independent particles, without local fields or spin–orbit coupling. The free electrons' damping isn't calculated, but taken as 0.1 eV. The transitions between bands are smeared by 0.1 eV, and their lifetimes, which would smooth peaks and dips, are left out.", "A reflectance is a flat surface's at normal incidence, and the colour is that of its mirror reflection in daylight. They and ε are means over polarisations. The film is free-standing and has that mean ε, and the sunlight is AM1.5G. The sphere is far smaller than the wavelength, and a value for a range is a mean over photon energy. The dip is the lowest clear local minimum from 390 to 750 nm, and its place is only rough.", "r²SCAN puts the filled d bands of Ag too high, so any transitions from them begin too low, in a true metal by some tenths of an eV. r²SCAN misplaces the f levels of La, so the transitions from or to them are unreliable.", "The lowest plasmon is taken as the first energy at which ε₁ rises through zero with an ε₂ under 2, or under 5 if that zero is sharp. The strongest peak of energy loss can lie far higher. Over 8 eV ε₁ often grazes zero, so the plasmon can be many eV wide, and another zero could have counted. Its energy hasn't been tested against measurement."], "caution": "The crystal's structure or ground state is in some doubt; see the notes after the results.", "structure": {"cell": {"a": 4.582, "b": 3.742, "c": 8.303}, "sites": [["La", "2e", 0.25, 0, 0.2178], ["Pd", "2f", 0.25, 0.5, 0.9094], ["Ag", "2f", 0.25, 0.5, 0.584]], "relaxed_in": "r²SCAN", "starting_structure": "a calculated one from the Alexandria database"}, "values": {"unscreened_plasma_energy_of_free_electrons_eV": 3.94, "least_unscreened_plasma_energy_over_polarisations_eV": 3.41, "polarisation_of_plasmon_and_onset": "along a", "lowest_plasmon_eV": 10.48, "interband_onset_eV": null, "reflectance_percent": {"450 nm": 47, "550 nm": 44, "633 nm": 42, "650 nm": 44}, "permittivity_at_633_nm": {"ε1": 0.99, "ε2": 10}, "dip_in_reflectance": {"wavelength_nm": 610, "reflectance_percent": 41}, "interband_ε2": {"0.5 eV": 53, "0.75 eV": 38, "1 eV": 30, "1.25 eV": 24, "1.5 eV": 17, "2 eV": 11, "3 eV": 10, "5 eV": 6.2}, "colour_CIELAB": {"L*": 72, "a*": -2, "b*": -3, "C*": 4}, "sunlight_absorbed_by_an_opaque_piece_percent": 44, "daylight_through_a_10_nm_film_percent": 34, "width_of_hyperbolic_range_eV": 0.0, "absorption_of_a_small_sphere_in_water_um2_per_um3": {"400 to 700 nm": 21, "700 to 1350 nm": 7.1}, "mean_interband_ε2_from_800_to_2500_nm": 31}, "ground_state": {"method": "r²SCAN", "program": "dft", "energy_above_hull_meV_per_atom": 51, "magnetic_order": "none"}, "notes_on_the_results": {"notes": ["The free electrons' plasma energy is 3.94 eV (4.4 along a, 3.4 along b and 3.9 along c). The plasmon is given for light polarised along a, where the crystal conducts best. That polarisation's ε₁ first rises through zero at 2.05 eV, but with an ε₂ of 9.3 that is too damped to count as a plasmon. The lowest zero that is sharp, or has little loss, is the plasmon at 10.48 eV.", "Up to 8 eV, the mean ε₂ of the transitions between bands has a local peak of 14 at 2.4 eV. For light polarised along a, the ε₂ of the transitions between bands is already over 1 at 0.3 eV, the lowest energy that is looked at, so no onset is given. A clear window, in which it stays under 1 just above the plasmon, is looked for only where the plasmon lies under 5 eV.", "At 633 nm, by axis, ε is −1.7 + 8.9i along a, 3.8 + 13i along b and 0.91 + 9.0i along c. Depending on the polarisation, it reflects 45% along a, 43% along b and 38% along c, a contrast of 6 points by the unrounded values.", "Between 0.5 and 5 eV, a small sphere of it in water absorbs with its most prominent peak at 1.86 eV, where its cross-section for each volume is 19 μm² per μm³ and ε is −1.7 + 8.1i for the polarisation that absorbs most. By 5 eV that cross-section has risen further, to 72. The sphere's plasmon needs ε₁ near −3.5 and a small ε₂.", "From 2.69 eV to 3.17 eV, ε₁ is negative for one polarisation and positive for another, and that is the widest of several such stretches. But to count as hyperbolic it has to be larger in size than ε₂ in both, and no such range is 0.05 eV wide. Within that stretch it comes nearest at 2.80 eV, where ε is −0.07 + 11i along a, 0.44 + 13i along b and −2.8 + 10i along c.", "The remaining notes are on the crystal's structure and ground state.", "The crystal lies 51 meV per atom above another structure of this formula, one built by analogy with a form of PrPdGa, in space group Pnma."]}, "run_times": {"this_property": ["r²SCAN single point with independent-particle optics (6 atoms, 432 k-points, 216-point k-mesh for the optics, 125 bands, k·p interpolation between the k-points): 2.6 min on 4 vCPUs (Intel Xeon)."]}}